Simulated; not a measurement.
{"formula": "Ti4MnPd", "space_group": "P4/mmm", "property": "magnetic moments under pressure", "method": {"name": "r²SCAN, from cells of slightly less and more volume with the shape and atoms relaxed, at 0 K", "program": "dft", "known_error": "In our tests of r²SCAN on three strongly magnetic metals, the net moment's fall with pressure was within 12% of the measured one in two of them, but three times too small in YFe₂, and in 29 crystals whose d ln m/d ln V was 1 or more, another meta-GGA found no magnetic order in half, and typically differed by a factor of two in the rest."}, "notes": ["The remaining notes are on the crystal's structure and ground state.", "r²SCAN can give a metal moments that are too large, or that the real one lacks, and can choose the wrong order."], "caution": "Some of these results are doubtful; see the notes after them.", "values": {"log_moment_slope_with_log_volume": null, "hydrostatic_bulk_modulus_GPa": 100}, "structure": {"cell": {"a": 3.124, "c": 9.611}, "sites": [["Ti", "2g", 0, 0, 0.3321], ["Ti", "2h", 0.5, 0.5, 0.1542], ["Mn", "1a", 0, 0, 0], ["Pd", "1d", 0.5, 0.5, 0.5]], "relaxed_in": "r²SCAN", "starting_structure": "a calculated one from the Alexandria database"}, "ground_state": {"method": "r²SCAN", "program": "dft", "energy_above_hull_meV_per_atom": 45, "magnetic_order": "antiferromagnetic"}, "notes_on_the_results": {"notes": ["With 2% less and more volume (steps of 0.02 in ln V), and the shape and atoms relaxed, in the same magnetic order, the pressure changes by +1.82 and −2.20 GPa, which is a bulk modulus of 100 GPa. Each 1% of volume changes a by 0.40% and c by 0.20%.", "The integral of the spin density's size, which is 0.79 μB per atom, changes by −7.92% when squeezed and by +4.60% when stretched. Those make no single slope, as where the spin state changes. The squeezed side alone gives a d ln m/d ln V of 3.96 and the stretched side 2.30, and neither counts as a result.", "Its elastic constants didn't settle whether the structure is mechanically stable, and these results are for it with its symmetry kept."]}, "run_times": {"this_property": ["r²SCAN relaxation in a fixed cell, 7 runs (12 atoms, 484 k-points, spin-polarised): from 17 s (1 step) to 92 s (4 steps) on 16 vCPUs, summing to 5.7 min."]}}